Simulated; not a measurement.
{"formula": "La2SiAs", "space_group": "Cmcm", "property": "Bader charges", "method": {"name": "r²SCAN+rVV10, with Bader's analysis of the density", "program": "our DFT code", "known_error": "In our tests on over 100 crystals, our DFT code's and VASP's mean charges of an element differed by 0.01 e in the median, and by about 0.3 e at most, in perchlorates, where our DFT code's match a calculation with all the electrons."}, "notes": ["Sites are numbered by element in the order of the structure's list, and are given only where an element's atoms differ by 0.05 e or more.", "A Bader charge is not an oxidation state: in a salt it's usually smaller, and in an alloy it also counts how the atoms share the space.", "Our own script averages the atoms' charges, and gives any maximum of the density on a bond between two like atoms of a non-metal or metalloid to those atoms.", "Electrons between the atoms, as in an electride, count as an atom's unless the density has a maximum there."], "values": {"mean_charges_e": {"La": 1.48, "Si": -1.2, "As": -1.76}, "charges_of_unlike_sites_e": {"La1": 1.39, "La2": 1.57}, "mean_basin_volumes_Å3": {"La": 24.4, "Si": 28.7, "As": 34.8}}, "structure": {"cell": {"a": 4.48, "b": 24.24, "c": 4.138}, "sites": [["La", "4c", 0, 0.0656, 0.25], ["La", "4c", 0, 0.3125, 0.25], ["Si", "4c", 0, 0.4684, 0.25], ["As", "4c", 0, 0.1877, 0.25]], "relaxed_in": "r²SCAN+rVV10", "starting_structure": "a calculated one from the Alexandria database"}, "ground_state": {"method": "r²SCAN+rVV10", "program": "our DFT code", "energy_above_hull_meV_per_atom": 37, "magnetic_order": "none"}, "run_times": {"this_property": ["Our DFT code, r²SCAN+rVV10 single point with Bader charges (8 atoms, 384 k-points): 43 s on 4 vCPUs (AMD EPYC)."]}}